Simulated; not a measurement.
{"formula": "Ti2Fe2Rh2InAl", "space_group": "P-4m2", "property": "magnetocrystalline anisotropy and orbital moments", "method": {"name": "r²SCAN with spin–orbit coupling, in the projected form, by second variation, summed by tetrahedra, without the spins' canting", "program": "dft", "known_error": "On 20 ferromagnetic metals in our tests, given their measured structures and orders, it had the measured easy direction for 16 and the anisotropy constant within a factor of two for 10, but another order can reverse its sign. r²SCAN has no unique form for spins that can tilt. On 60 random magnets with small cells, in the DFT code but with smearing, older PAW data and coarser k-meshes, the spin–orbit part in its multicollinear form, which we trust less, differed from the projected form's by a median of 21%, and had the other sign for 6."}, "notes": ["In the calculated order, spins are opposed in all of the Fe–Fe pairs at 4.25 Å and in none at 4.35 Å. The real crystal's pattern can be another.", "The anisotropy is for 0 K, and includes the dipolar energy. We haven't tested the orbital moments against measurements.", "The remaining notes are on the crystal's structure and ground state.", "r²SCAN puts the magnetic metals Cr, Fe and Co too low in energy beside many of their compounds, so one that has been made can seem unstable, most of all where that element is among its competing phases.", "r²SCAN can give a metal moments that are too large, or that the real one lacks, and can choose the wrong order."], "caution": "Some of these results are doubtful; see the notes after them.", "structure": {"cell": {"a": 4.354, "c": 6.099}, "sites": [["Ti", "1a", 0, 0, 0], ["Ti", "1c", 0.5, 0.5, 0.5], ["Fe", "2g", 0, 0.5, 0.26], ["Rh", "2g", 0, 0.5, 0.7298], ["In", "1b", 0.5, 0.5, 0], ["Al", "1d", 0, 0, 0.5]], "relaxed_in": "r²SCAN", "starting_structure": "a calculated one from the Open Quantum Materials Database"}, "values": {"anisotropy_constant_MJ_per_m3": -0.18, "anisotropy_energy_meV_per_magnetic_atom": -0.065, "easy_plane_at_right_angles_to": "c", "direction_is_clear_of_the_k_point_error": true, "orbital_moments_μB": {"spins along c": {"Fe": 0.053, "Rh": 0.013}, "spins along a": {"Fe": 0.052, "Rh": 0.005}}}, "ground_state": {"method": "r²SCAN", "program": "dft", "energy_above_hull_meV_per_atom": 101, "magnetic_order": "antiferromagnetic"}, "notes_on_the_results": {"notes": ["Spin–orbit coupling is added to the collinear state by second variation. In r²SCAN the spin moments within atomic spheres are Fe ±2.50, Rh ±0.14 μB.", "The spins lie in the plane at right angles to c. Along c they cost 0.065 meV per magnetic atom more, so K = −0.179 MJ/m³, to within about 0.041 from the k-points and how they are summed.", "In meV per magnetic atom, the energy along a less that along c is made of −0.050 from spin–orbit coupling in second variation with smearing, +0.004 from removing the smearing and −0.019 from the dipolar fields between the atoms (without a sample's shape). Half the change in each element's spin–orbit energy is Ti +0.007, Fe +0.079, Rh −0.189, In +0.054, Al +0.001. That splits what two elements cause together equally between them, and would add up to the first part if second order were exact.", "Orbital moments are means over a site's atoms, projected on orthogonalised (Löwdin) atomic orbitals, in second variation, and positive where parallel to the atom's spin.", "The elements' parts nearly cancel, so second variation may be far off a self-consistent result.", "The dipolar part is summed over the spin density of the run without spin–orbit coupling. It leaves out each atom's field on itself, taking an atom to be all the points that lie nearest to it. With touching spheres as the atoms, it would be −0.018 meV per magnetic atom, in place of −0.019.", "In its projected form, r²SCAN sees the spin density only along the direction that is being tested, so a tilt of the spins away from that direction has no exchange field. Symmetry lets the spins cant when they lie along some of these directions. The projected form leaves out the energy of that canting, which can exceed the whole anisotropy, and reverse its sign.", "The finest k-mesh has 3,456 points. The directions' energies are summed on it by tetrahedra, which have no smearing but converge more slowly with the k-mesh. The density, the spin and orbital moments and the elements' shares have a Gaussian smearing of 0.1 eV. The PAW data and the cutoff, of 561 eV, are the defaults of the DFT code."]}, "run_times": {"this_property": ["r²SCAN single point (8 atoms, 432 k-points, spin-polarised): 68 s on 4 vCPUs (Intel Xeon).", "NumPy and SciPy, dipolar sum over the spin density: 5 s on 4 vCPUs (Intel Xeon).", "r²SCAN single point with force-theorem magnetic anisotropy, continued from the converged state (8 atoms, 432 k-points, 3,456-point k-mesh for the non-self-consistent bands, spin-polarised): 9.3 min on 4 vCPUs (Intel Xeon).", "Together these used 42 vCPU-minutes."]}}